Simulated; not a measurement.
{"formula": "Ga2GeO5", "space_group": "Pnnm", "property": "electric field gradients and quadrupole couplings", "method": {"name": "r²SCAN", "program": "dft", "known_error": "In our tests on 74 crystals, 83 quadrupole couplings of various elements lay typically 10% from the measured ones, and within 25% four times in five, though small ones can be far off."}, "notes": ["The gradients are for atoms at rest. Vzz is the tensor's principal value of largest size. A coupling is the size of eQVzz/h, for the isotope's tabulated quadrupole moment Q (Stone, IAEA, INDC(NDS)-0833, 2021). A site's number counts its element's sites in the structure's order.", "The remaining notes are on the crystal's structure and ground state.", "The gap in r²SCAN is typically 20 to 30% too narrow, by our tests."], "caution": "Some of these results are doubtful; see the notes after them.", "structure": {"cell": {"a": 8.12, "b": 8.286, "c": 5.842}, "sites": [["Ga", "4e", 0, 0, 0.2437], ["Ga", "4g", 0.1304, 0.3601, 0], ["Ge", "4g", 0.2464, 0.7511, 0], ["O", "4g", 0.0741, 0.1367, 0], ["O", "4g", 0.1003, 0.5983, 0], ["O", "4g", 0.4309, 0.638, 0], ["O", "8h", 0.2289, 0.8732, 0.2439]], "relaxed_in": "r²SCAN", "starting_structure": "a calculated one from the Materials Cloud three-dimensional crystals database, as copied in the data set Massive Atomic Diversity"}, "values": {"sites": {"Ga1": {"Vzz_1e21_V_per_m2": 9.26, "asymmetry": 0.16, "Vzz_axis": "towards a neighbouring O", "isotope": "69Ga", "quadrupole_coupling_size_MHz": 38.3, "highest_NQR_line_MHz": 19.2}, "Ga2": {"Vzz_1e21_V_per_m2": 3.57, "asymmetry": 0.34, "Vzz_axis": "along c", "isotope": "69Ga", "quadrupole_coupling_size_MHz": 14.8, "highest_NQR_line_MHz": 7.52}, "Ge": {"Vzz_1e21_V_per_m2": 4.48, "asymmetry": 0.65, "isotope": "73Ge", "quadrupole_coupling_size_MHz": 21.2, "highest_NQR_line_MHz": 3.41}, "O1": {"Vzz_1e21_V_per_m2": -8.76, "asymmetry": 0.28, "isotope": "17O", "quadrupole_coupling_size_MHz": 5.42, "highest_NQR_line_MHz": 1.6}, "O2": {"Vzz_1e21_V_per_m2": -8.22, "asymmetry": 0.94, "isotope": "17O", "quadrupole_coupling_size_MHz": 5.09, "highest_NQR_line_MHz": 1.36}, "O3": {"Vzz_1e21_V_per_m2": -9.33, "asymmetry": 0.86, "isotope": "17O", "quadrupole_coupling_size_MHz": 5.78, "highest_NQR_line_MHz": 1.56}, "O4": {"Vzz_1e21_V_per_m2": -10.8, "asymmetry": 0.66, "isotope": "17O", "quadrupole_coupling_size_MHz": 6.72, "highest_NQR_line_MHz": 1.88}}}, "ground_state": {"method": "r²SCAN", "program": "dft", "energy_above_hull_meV_per_atom": 14, "magnetic_order": "none"}, "notes_on_the_results": {"notes": ["By Löwdin's projections, Ga1's p orbital along the axis of Vzz holds 0.40 electrons, and the two across it 0.42 each on average; Ga2's p orbital along the axis of Vzz holds 0.38 electrons, and the two across it 0.41 each on average. These counts move charge from anions to cations, so they compare only between sites with like neighbours, and to about 0.03 electron. So small an imbalance says little about the gradient.", "Where the asymmetry is near 1, Vzz's sign and axis say little."]}, "run_times": {"this_property": ["r²SCAN single point with electric field gradients (32 atoms, 120 k-points): 8 s on 16 vCPUs (AMD EPYC).", "r²SCAN single point (32 atoms, 120 k-points): 20 s on 16 vCPUs (Intel Xeon).", "Together these used 7.5 vCPU-minutes."]}}